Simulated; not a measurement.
{"formula": "Zn2OsCl8", "space_group": "P-1", "property": "band gap", "method": {"name": "HSE06, without phonons or spin–orbit coupling", "program": "dft", "known_error": "In our one test on a magnet of a 4d or 5d metal HSE06's gap was about 2 eV wider than the measured one, and in 44 magnetic insulators of 3d metals it missed by 0.7 eV on average."}, "notes": ["Whether the gap is direct is judged in the zone of the magnetic cell, which is twice as large as the crystal's primitive cell and folds its bands.", "Spin–orbit coupling, which is left out, may change this gap.", "The remaining notes are on the crystal's structure and ground state.", "The magnetic orders were compared without spin–orbit coupling, which is strong on Os, and can change which is lowest.", "r²SCAN+rVV10 can choose the wrong magnetic order, or give one to a crystal that really has none."], "caution": "The crystal's structure or ground state is in some doubt; see the notes after the results.", "structure": {"cell": {"a": 6.073, "b": 6.69, "c": 6.876, "alpha": 64.33, "beta": 89.47, "gamma": 89.9}, "sites": [["Zn", "2i", 0.4752, 0.7203, 0.2898], ["Os", "1a", 0, 0, 0], ["Cl", "2i", 0.1637, 0.6507, 0.1176], ["Cl", "2i", 0.1707, 0.1102, 0.6676], ["Cl", "2i", 0.3145, 0.1029, 0.1298], ["Cl", "2i", 0.3547, 0.6165, 0.6404]], "relaxed_in": "r²SCAN+rVV10", "starting_structure": "a calculated one from the Alexandria database"}, "values": {"band_gap_eV": 1.7, "gap_type": "indirect, but nearly direct", "least_direct_gap_eV": 1.72, "band_gap_with_spin_orbit_eV": null}, "ground_state": {"method": "r²SCAN+rVV10", "program": "dft", "energy_above_hull_meV_per_atom": 20, "band_gap_eV": 0.58, "band_gap_with_spin_orbit_eV": 0.47, "magnetic_order": "antiferromagnetic"}, "notes_on_the_results": {"notes": ["HSE06 with spin–orbit coupling isn't set up here for magnets. The change that the coupling makes in r²SCAN+rVV10 would leave a gap of 1.59 eV, but what it does to this partly filled shell there needn't hold in HSE06.", "The remaining notes are on the crystal's structure and ground state.", "The crystal's relaxation began in space group C2/m with 11 atoms in the primitive cell, and didn't keep that symmetry.", "By the formula's charges, its Os has four 5d electrons, and in an octahedron spin–orbit coupling usually leaves such an ion with no moment (J = 0). So the real crystal may well have no moments on Os, and no order of them. In our tests K₂OsBr₆ and Ba₂YIrO₆ kept their moments even with the coupling, though both are really non-magnetic (Warzanowski et al., doi:10.1103/PhysRevB.108.125120, 2023; and Hammerath et al., arXiv:1707.06027, 2017)."]}, "run_times": {"this_property": ["HSE06 single point with band energies (22 atoms, 18 k-points, bands at 9 k-points, spin-polarised): 65 s on 32 vCPUs (Intel Xeon).", "PBEsol+U single point (22 atoms, 9 k-points, spin-polarised): 4.2 min on 4 vCPUs (Intel Xeon).", "PBEsol+U single point (22 atoms, 9 k-points, spin-polarised): 5 s on 16 vCPUs (Intel Xeon).", "PBEsol+U search for the lowest filling of the orbitals (22 atoms, 9 k-points, spin-polarised, light settings): 2.0 min on 4 vCPUs (Intel Xeon).", "HSE06 single point with band energies (22 atoms, 18 k-points, bands at 9 k-points, spin-polarised): 11 min on 32 vCPUs (Intel Xeon).", "Together these used 7.0 vCPU-hours."]}}